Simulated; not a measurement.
{"formula": "Rb4Ge(P2Se6)2", "space_group": "Pca2_1", "property": "relaxed structure and ground state", "method": {"name": "LAK", "program": "VASP 6.6.1", "in_general": "The crystal is relaxed with density functional theory in VASP, a plane-wave PAW code, using LAK, a meta-GGA functional, with spin. DFT starts from a learned potential's guess (PET-MAD or PET-OMat) where that lies near the starting structure, and from the starting structure too where the guess goes far. A few collinear magnetic orders are tried wherever a moment survives, and the relaxation keeps the starting symmetry unless such an order lowers it. All this is at 0 K, for perfectly ordered crystals, without zero-point energy, spin–orbit coupling, a Hubbard U or long-range dispersion forces. VASP gives the energies, forces and stresses, and our own optimiser moves the atoms and the cell, with the stress corrected for the finite cutoff."}, "values": {"volume_Å3_per_atom": 31.8, "density_g_per_cm3": 3.7, "formation_energy_eV_per_atom": -0.644, "band_gap_eV": 1.83, "least_direct_gap_eV": 1.83, "magnetic_order": "none"}, "structure": {"cell": {"a": 14.479, "b": 7.474, "c": 24.684}, "sites": [["Rb", "4a", 0.031, 0.2043, 0], ["Rb", "4a", 0.1259, 0.3111, 0.4], ["Rb", "4a", 0.1647, 0.6968, 0.1229], ["Rb", "4a", 0.1744, 0.6811, 0.7753], ["Ge", "4a", 0.0789, 0.1542, 0.6924], ["P", "4a", 0.0518, 0.7505, 0.3047], ["P", "4a", 0.0918, 0.1924, 0.8405], ["P", "4a", 0.1075, 0.357, 0.5607], ["P", "4a", 0.2118, 0.1334, 0.5754], ["Se", "4a", 0.0124, 0.7369, 0.0176], ["Se", "4a", 0.0585, 0.958, 0.2351], ["Se", "4a", 0.0618, 0.4861, 0.2696], ["Se", "4a", 0.0665, 0.4413, 0.6478], ["Se", "4a", 0.0894, 0.9374, 0.8798], ["Se", "4a", 0.1185, 0.9363, 0.6254], ["Se", "4a", 0.1311, 0.421, 0.8884], ["Se", "4a", 0.1519, 0.8207, 0.3647], ["Se", "4a", 0.1764, 0.2221, 0.1264], ["Se", "4a", 0.18, 0.577, 0.5243], ["Se", "4a", 0.189, 0.1902, 0.7646], ["Se", "4a", 0.2445, 0.0168, 0.499]], "relaxed_in": "LAK", "starting_structure": "a measured one from the Crystallography Open Database", "before_relaxation": {"space_group": "Pca2_1", "cell": {"a": 14.188, "b": 7.357, "c": 24.291}, "sites": [["Rb", "4a", 0.0294, 0.2111, 0], ["Rb", "4a", 0.1237, 0.3074, 0.3995], ["Rb", "4a", 0.1662, 0.6952, 0.1264], ["Rb", "4a", 0.1766, 0.6883, 0.7736], ["Ge", "4a", 0.08, 0.1574, 0.6939], ["P", "4a", 0.0488, 0.7488, 0.3057], ["P", "4a", 0.096, 0.1982, 0.841], ["P", "4a", 0.108, 0.3542, 0.5614], ["P", "4a", 0.2109, 0.1284, 0.5774], ["Se", "4a", 0.0144, 0.7388, 0.0187], ["Se", "4a", 0.0558, 0.9624, 0.2372], ["Se", "4a", 0.0603, 0.4869, 0.2678], ["Se", "4a", 0.0669, 0.4436, 0.649], ["Se", "4a", 0.0948, 0.941, 0.881], ["Se", "4a", 0.1139, 0.9334, 0.6271], ["Se", "4a", 0.1322, 0.4314, 0.8887], ["Se", "4a", 0.1488, 0.8162, 0.3677], ["Se", "4a", 0.1784, 0.2152, 0.1311], ["Se", "4a", 0.1843, 0.5721, 0.5247], ["Se", "4a", 0.1934, 0.1947, 0.7644], ["Se", "4a", 0.2451, 0.0124, 0.5003]]}}, "measured": ["The calculation began from the structure of COD 4119042 (Morris et al., Journal of the American Chemical Society, 2012, doi:10.1021/ja309386e)."], "notes_on_the_results": {"notes": ["Relaxed Rb₄Ge(P₂Se₆)₂: space group Pca2_1, 84 atoms in the primitive cell, 31.80 Å³ per atom, 3.70 g/cm³", "Neighbours: Rb1 has 10 Se at 3.51 to 4.32 Å [1 more Se at 4.72 Å]. Rb2 and Rb4 have 9 Se at 3.44 to 4.24 Å [more Se from 4.38 Å]. Rb3 has 9 Se at 3.42 to 4.22 Å and 1 Ge at 4.08 Å [1 more Se at 4.38 Å]. Ge has 4 Se at 2.39 to 2.42 Å [GeSe₄ tetrahedron, angles 105 to 117°]. P1, P2, P3 and P4 have 3 Se at 2.13 to 2.35 Å and 1 P at 2.28 to 2.30 Å. Se1 and Se7 have 1 P at 2.15 Å and 4 Rb (3 at 3.42 to 3.62 and 1 at 4.01 to 4.24 Å). Se2 has 1 P at 2.32 Å, 1 Ge at 2.40 Å (P–Se–Ge 93°) and 1 Rb at 3.72 Å. Se3 has 1 P at 2.16 Å and 4 Rb (2 at 3.60 to 3.64 and 2 at 4.09 to 4.22 Å). Se4 and Se11 have 1 P at 2.32 to 2.34 Å, 1 Ge at 2.41 to 2.42 Å (P–Se–Ge 99 to 101°) and 2 Rb at 3.56 to 3.94 Å. Se5, Se9 and Se10 have 1 P at 2.14 to 2.16 Å and 3 Rb at 3.43 to 3.93 Å. Se6 has 1 P at 2.35 Å, 1 Ge at 2.39 Å (P–Se–Ge 94°) and 3 Rb (1 at 3.61, 1 at 3.92 and 1 at 4.24 Å). Se8 has 1 P at 2.14 Å and 4 Rb at 3.51 to 4.27 Å. Se12 has 1 P at 2.13 Å and 2 Rb at 3.54 and 3.71 Å. The shortest Rb–P distance is 3.90 Å.", "DFT ends in this structure both from the starting structure and from a learned potential's guess.", "Formation energy: −0.644 eV per atom, from bcc Rb (space group Im-3m), Ge (space group Fd-3m), black P (space group Cmce; measured enthalpies usually start from red P or else from white P, which lies higher) and trigonal Se (space group P3_121).", "Magnetism: no moments survive from a start with parallel spins.", "Band gap (LAK): 1.83 eV, direct, at Γ. The valence bands are as high at a point near k = (0, 0.3, 0), to within 0.01 eV. Here k is in the reciprocal axes of the conventional cell."]}, "run_times": {"this_calculation": ["The learned potential PET-MAD, first guess at the structure, which DFT may not use (84 atoms): 20 s on 4 vCPUs (AMD EPYC).", "VASP, LAK single point, 3 runs (84 atoms): from 46 min (4 k-points, spin-polarised, light settings) to 85 min (8 k-points) on 16 vCPUs (AMD EPYC), summing to 3.0 h.", "The learned potential PET-OMat, finite-difference Hessian to precondition DFT's relaxation, 2 runs (84 atoms): 25 to 31 s each on 4 vCPUs (AMD EPYC).", "VASP, LAK relaxation, 2 runs (84 atoms, 4 k-points): 71 min (5 steps) and 2.6 h (9 steps) on 32 vCPUs.", "VASP, LAK single point with band energies, unfinished (84 atoms, 6 k-points): 6.0 h on 16 vCPUs (AMD EPYC).", "VASP, LAK single point with band energies (84 atoms, 8 k-points, bands at 85 k-points): 4.5 h on 32 vCPUs (AMD EPYC).", "Together these used 407 vCPU-hours."]}}